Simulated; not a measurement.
{"series": "Responses to fields and strains: Fluorite oxides, in a cell of 32 formula units, as a (111) film at +1% strain", "what_changes": "the host", "about": "These values are gathered from the members' own records, and the series may have further members that aren't given here. A pair of members is compared in the methods that have both. The methods disagree on it if two put it in opposite orders, each by more than any stated margin, and it's otherwise too close to tell if one is within that margin. Signs are counted likewise. A percentage is null where the mean size is within the margin. Agreement between methods doesn't show that they're right.", "quantities": [{"quantity": "the polar phase's static permittivity normal to the film", "methods_and_checks": ["DFT, for one domain at 0 K, from structures that the learned potential PET-MAD proposed. Each functional has its own relaxations. Against measurements, the static permittivity of stress-free cells in r²SCAN+rVV10 had errors of −31 to +145% (8 values) in HfO2 and its alloys and −11 to +27% (6 values) in ZrO2 and its alloys."], "members": [{"member": "Hf0.5Zr0.5O2", "r²SCAN+rVV10": 23.2, "r²SCAN": 24.0, "PBEsol": 24.6, "LDA": 23.1}, {"member": "HfO2", "r²SCAN+rVV10": 21.1, "r²SCAN": 21.8, "PBEsol": 22.4, "LDA": 21.3}, {"member": "ZrO2", "r²SCAN+rVV10": 25.5, "r²SCAN": 26.4, "PBEsol": 26.9, "LDA": 25.0}], "agreement": {"margin": 0.2, "all methods": {"on_each_member's_sign": {"agree": 3, "disagree": 0}, "on_each_pair's_order": {"agree": 3, "disagree": 0}}, "r²SCAN against r²SCAN+rVV10": {"on_each_member's_sign": {"agree": 3, "disagree": 0}, "on_each_pair's_order": {"agree": 3, "disagree": 0}, "mean_difference": 0.8, "mean_absolute_difference_as_percent_of_the_mean_size": 3.4, "mean_absolute_difference_in_changes_between_members_as_percent_of_their_mean_size": 4.5}, "PBEsol against r²SCAN+rVV10": {"on_each_member's_sign": {"agree": 3, "disagree": 0}, "on_each_pair's_order": {"agree": 3, "disagree": 0}, "mean_difference": 1.37, "mean_absolute_difference_as_percent_of_the_mean_size": 5.9, "mean_absolute_difference_in_changes_between_members_as_percent_of_their_mean_size": 2.3}, "LDA against r²SCAN+rVV10": {"on_each_member's_sign": {"agree": 3, "disagree": 0}, "on_each_pair's_order": {"agree": 3, "disagree": 0}, "mean_difference": -0.133, "mean_absolute_difference_as_percent_of_the_mean_size": 1.1, "mean_absolute_difference_in_changes_between_members_as_percent_of_their_mean_size": 15.9}}}, {"quantity": "the polar phase's e33, in C/m²", "methods_and_checks": ["DFT, for one domain at 0 K, from structures that the learned potential PET-MAD proposed. Each functional has its own relaxations. Signs are for an axis along the polarisation, as counted from the fluorite structure. This quantity wasn't checked against measurements in HfO2 or ZrO2."], "members": [{"member": "Hf0.5Zr0.5O2", "r²SCAN+rVV10": -1.44, "r²SCAN": -1.34, "PBEsol": -1.37, "LDA": -1.49}, {"member": "HfO2", "r²SCAN+rVV10": -1.34, "r²SCAN": -1.27, "PBEsol": -1.28, "LDA": -1.37}, {"member": "ZrO2", "r²SCAN+rVV10": -1.57, "r²SCAN": -1.44, "PBEsol": -1.48, "LDA": -1.64}], "agreement": {"margin": 0.015, "all methods": {"on_each_member's_sign": {"agree": 3, "disagree": 0}, "on_each_pair's_order": {"agree": 3, "disagree": 0}}, "r²SCAN against r²SCAN+rVV10": {"on_each_member's_sign": {"agree": 3, "disagree": 0}, "on_each_pair's_order": {"agree": 3, "disagree": 0}, "mean_difference": 0.1, "mean_absolute_difference_as_percent_of_the_mean_size": 6.9, "mean_absolute_difference_in_changes_between_members_as_percent_of_their_mean_size": 26.1}, "PBEsol against r²SCAN+rVV10": {"on_each_member's_sign": {"agree": 3, "disagree": 0}, "on_each_pair's_order": {"agree": 3, "disagree": 0}, "mean_difference": 0.0733, "mean_absolute_difference_as_percent_of_the_mean_size": 5.1, "mean_absolute_difference_in_changes_between_members_as_percent_of_their_mean_size": 13.0}, "LDA against r²SCAN+rVV10": {"on_each_member's_sign": {"agree": 3, "disagree": 0}, "on_each_pair's_order": {"agree": 3, "disagree": 0}, "mean_difference": -0.05, "mean_absolute_difference_as_percent_of_the_mean_size": 3.4, "mean_absolute_difference_in_changes_between_members_as_percent_of_their_mean_size": 17.4}}}, {"quantity": "the polar phase's d33 with its plane clamped, in pm/V", "methods_and_checks": ["DFT, for one domain at 0 K, from structures that the learned potential PET-MAD proposed. Each functional has its own relaxations. Signs are for an axis along the polarisation, as counted from the fluorite structure. This quantity wasn't checked against measurements in HfO2 or ZrO2."], "members": [{"member": "Hf0.5Zr0.5O2", "r²SCAN+rVV10": -1.79, "r²SCAN": -2.01, "PBEsol": -1.64, "LDA": -1.33}, {"member": "HfO2", "r²SCAN+rVV10": -1.46, "r²SCAN": -1.68, "PBEsol": -1.37, "LDA": -1.07}, {"member": "ZrO2", "r²SCAN+rVV10": -1.84, "r²SCAN": -2.01, "PBEsol": -1.63, "LDA": -1.31}], "agreement": {"margin": 0.05, "all methods": {"on_each_member's_sign": {"agree": 3, "disagree": 0}, "on_each_pair's_order": {"agree": 2, "disagree": 0, "too_close_to_tell": 1}}, "r²SCAN against r²SCAN+rVV10": {"on_each_member's_sign": {"agree": 3, "disagree": 0}, "on_each_pair's_order": {"agree": 2, "disagree": 0, "too_close_to_tell": 1}, "mean_difference": -0.203, "mean_absolute_difference_as_percent_of_the_mean_size": 12.0, "mean_absolute_difference_in_changes_between_members_as_percent_of_their_mean_size": 13.2}, "PBEsol against r²SCAN+rVV10": {"on_each_member's_sign": {"agree": 3, "disagree": 0}, "on_each_pair's_order": {"agree": 2, "disagree": 0, "too_close_to_tell": 1}, "mean_difference": 0.15, "mean_absolute_difference_as_percent_of_the_mean_size": 8.8, "mean_absolute_difference_in_changes_between_members_as_percent_of_their_mean_size": 31.6}, "LDA against r²SCAN+rVV10": {"on_each_member's_sign": {"agree": 3, "disagree": 0}, "on_each_pair's_order": {"agree": 2, "disagree": 0, "too_close_to_tell": 1}, "mean_difference": 0.46, "mean_absolute_difference_as_percent_of_the_mean_size": 27.1, "mean_absolute_difference_in_changes_between_members_as_percent_of_their_mean_size": 36.8}}}, {"quantity": "the tetragonal phase's static permittivity normal to the film, with its fourfold axis at about 55° to the film's normal", "methods_and_checks": ["DFT, for one domain at 0 K, from structures that the learned potential PET-MAD proposed. Each functional has its own relaxations. Against measurements, the static permittivity of stress-free cells in r²SCAN+rVV10 had errors of −31 to +145% (8 values) in HfO2 and its alloys and −11 to +27% (6 values) in ZrO2 and its alloys."], "members": [{"member": "Hf0.5Zr0.5O2", "r²SCAN+rVV10": 45.0, "r²SCAN": 49.9, "PBEsol": 47.2, "LDA": 39.2}, {"member": "HfO2", "r²SCAN+rVV10": 52.7, "PBEsol": 55.5, "LDA": 44.7}, {"member": "ZrO2", "r²SCAN+rVV10": 40.4, "r²SCAN": 43.6, "PBEsol": 42.4, "LDA": 35.8}], "agreement": {"margin": 0.4, "all methods": {"on_each_member's_sign": {"agree": 3, "disagree": 0}, "on_each_pair's_order": {"agree": 3, "disagree": 0}}, "PBEsol against r²SCAN+rVV10": {"on_each_member's_sign": {"agree": 3, "disagree": 0}, "on_each_pair's_order": {"agree": 3, "disagree": 0}, "mean_difference": 2.33, "mean_absolute_difference_as_percent_of_the_mean_size": 5.1, "mean_absolute_difference_in_changes_between_members_as_percent_of_their_mean_size": 6.5}, "LDA against r²SCAN+rVV10": {"on_each_member's_sign": {"agree": 3, "disagree": 0}, "on_each_pair's_order": {"agree": 3, "disagree": 0}, "mean_difference": -6.13, "mean_absolute_difference_as_percent_of_the_mean_size": 13.3, "mean_absolute_difference_in_changes_between_members_as_percent_of_their_mean_size": 27.6}, "r²SCAN against r²SCAN+rVV10": {"on_each_member's_sign": {"agree": 2, "disagree": 0}, "on_each_pair's_order": {"agree": 1, "disagree": 0}, "mean_difference": 4.05, "mean_absolute_difference_as_percent_of_the_mean_size": 9.5, "mean_absolute_difference_in_changes_between_members_as_percent_of_their_mean_size": 37.0}}}, {"quantity": "the monoclinic phase's static permittivity normal to the film, with its long axis (when stress-free) at about 55° to the film's normal, its twofold axis at about 55° to the film's normal and the normal within its obtuse angle", "methods_and_checks": ["DFT, for one domain at 0 K, from structures that the learned potential PET-MAD proposed. Each functional has its own relaxations. Against measurements, the static permittivity of stress-free cells in r²SCAN+rVV10 had errors of −31 to +145% (8 values) in HfO2 and its alloys and −11 to +27% (6 values) in ZrO2 and its alloys."], "members": [{"member": "Hf0.5Zr0.5O2", "r²SCAN+rVV10": 20.9, "r²SCAN": 21.3, "PBEsol": 21.7, "LDA": 20.5}, {"member": "HfO2", "r²SCAN+rVV10": 19.7, "r²SCAN": 20.0, "PBEsol": 20.5, "LDA": 19.5}, {"member": "ZrO2", "r²SCAN+rVV10": 22.5, "r²SCAN": 22.8, "PBEsol": 23.1, "LDA": 21.7}], "agreement": {"margin": 0.2, "all methods": {"on_each_member's_sign": {"agree": 3, "disagree": 0}, "on_each_pair's_order": {"agree": 3, "disagree": 0}}, "r²SCAN against r²SCAN+rVV10": {"on_each_member's_sign": {"agree": 3, "disagree": 0}, "on_each_pair's_order": {"agree": 3, "disagree": 0}, "mean_difference": 0.333, "mean_absolute_difference_as_percent_of_the_mean_size": 1.6, "mean_absolute_difference_in_changes_between_members_as_percent_of_their_mean_size": 3.6}, "PBEsol against r²SCAN+rVV10": {"on_each_member's_sign": {"agree": 3, "disagree": 0}, "on_each_pair's_order": {"agree": 3, "disagree": 0}, "mean_difference": 0.733, "mean_absolute_difference_as_percent_of_the_mean_size": 3.5, "mean_absolute_difference_in_changes_between_members_as_percent_of_their_mean_size": 7.1}, "LDA against r²SCAN+rVV10": {"on_each_member's_sign": {"agree": 3, "disagree": 0}, "on_each_pair's_order": {"agree": 3, "disagree": 0}, "mean_difference": -0.467, "mean_absolute_difference_as_percent_of_the_mean_size": 2.2, "mean_absolute_difference_in_changes_between_members_as_percent_of_their_mean_size": 21.4}}}]}